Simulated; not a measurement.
{"formula": "Ca3SbP", "space_group": "Cmcm", "property": "Mössbauer parameters", "of": {"nucleus": "121Sb"}, "method": {"name": "r²SCAN+rVV10", "program": "dft", "known_error": "In our tests its isomer shifts missed 16 measured ones by 0.5 mm/s on average, and its quadrupole couplings missed 83 measured ones of various elements, three of them Sb's, by 10% in the median."}, "notes": ["The parameters are for atoms at rest. Velocities are for the γ ray of 37.13 keV. The coupling is eQVzz, for the ground level's tabulated quadrupole moment Q of −543 mb (Stone, IAEA, INDC(NDS)-0833, 2021).", "The isomer shift is against InSb, from the density at the nucleus by a straight line that is fitted to the measured shifts of 16 sites. In our tests that line put InSb itself at +0.47 mm/s, and not at zero. How well it ranks similar crystals hasn't been tested.", "Spin–orbit coupling is left out, which can move the gradients at and beside Sb. In our tests it moved some heavy elements' by next to nothing, and Bi's in Bi₂Se₃ by over half.", "Where the asymmetry is near 1, the signs and Vzz's axis say little.", "The remaining notes are on the crystal's structure and ground state.", "Without spin–orbit coupling, a narrow gap in r²SCAN+rVV10 of a compound of Sb, Te, Hg or Tl can be too wide as well as too narrow."], "caution": "The crystal's structure or ground state is in some doubt; see the notes after the results.", "values": {"sites": {"Sb": {"isomer_shift_mm_per_s": 1.44, "quadrupole_coupling_mm_per_s": -4.55, "Vzz_1e21_V_per_m2": 10.4, "asymmetry": 0.9, "Vzz_axis": "along c"}}}, "structure": {"cell": {"a": 4.317, "b": 13.891, "c": 9.914}, "sites": [["Ca", "4c", 0, 0.0904, 0.25], ["Ca", "8f", 0, 0.3656, 0.0567], ["Sb", "4c", 0, 0.7503, 0.25], ["P", "4a", 0, 0, 0]], "relaxed_in": "r²SCAN+rVV10", "starting_structure": "a calculated one from the Alexandria database"}, "ground_state": {"method": "r²SCAN+rVV10", "program": "dft", "energy_above_hull_meV_per_atom": 29, "magnetic_order": "none"}, "notes_on_the_results": {"notes": ["By Löwdin's projections, Sb's valence shell holds 1.59 s and 4.31 p electrons, of which the p orbital along the axis of Vzz holds 1.41 electrons, and the two across it 1.45 each on average. These counts move charge from anions to cations, so they compare only between sites with like neighbours, and to about 0.03 electron. In our tests an imbalance of under 0.2 electron followed the gradient poorly. In a few test crystals an s electron was worth about −19 mm/s of shift, and a p electron +1.", "The remaining notes are on the crystal's structure and ground state.", "The crystal lies 29 meV per atom above another structure of this formula, one from Alexandria in space group Pnma."]}, "run_times": {"this_property": ["r²SCAN+rVV10 single point with electric field gradients (10 atoms, 144 k-points): 35 s on 4 vCPUs (Intel Xeon).", "r²SCAN+rVV10 single point (10 atoms, 144 k-points): 47 s on 4 vCPUs (Intel Xeon).", "Together these used 5.5 vCPU-minutes."]}}